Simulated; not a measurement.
{"formula": "Mg8ZnIn2", "space_group": "Immm", "property": "relaxed structure and formation energy", "method": {"name": "r²SCAN", "program": "dft", "known_error": "On alloys and other crystals with few anions or none in our tests, it missed measured formation enthalpies by 0.05 eV per atom and volumes by 1.5% on average. Its competing phases and elements may have used any of our builds. Put on one zero, their energies agreed within 0.13 meV per atom in nine of ten, but about one magnetic run in fifty ended in another state."}, "notes": ["A learned potential took the relaxation's first steps, and DFT finished it. No distortion of lower symmetry was looked for, except any that an order of spins or orbitals brings, so the crystal may be unstable against one.", "The hull is built from a list of measured and predicted phases of these elements, in the same method. Most of those were relaxed by a learned potential and then loosely by DFT, which in a few left the potential's cell as it was.", "The states at the Fermi level are averaged over about 0.1 eV.", "A label such as Mg1 counts that element's sites, in the structure's order.", "The formation energy is relative to hcp Mg, hcp Zn and tetragonal In.", "Our list of phases has no other structure of this formula, so none was compared."], "structure": {"cell": {"a": 4.951, "b": 6.617, "c": 14.682}, "sites": [["Mg", "4g", 0, 0.2454, 0], ["Mg", "4i", 0, 0, 0.1812], ["Mg", "8l", 0, 0.2411, 0.3608], ["Zn", "2b", 0, 0.5, 0.5], ["In", "4j", 0.5, 0, 0.3208]], "relaxed_in": "r²SCAN", "before_relaxation": {"source": "a calculated one from the Alexandria database", "space_group": "Immm", "cell": {"a": 4.928, "b": 6.908, "c": 14.46}, "sites": [["Mg", "4g", 0, 0.251, 0], ["Mg", "4i", 0, 0, 0.1769], ["Mg", "8l", 0, 0.2355, 0.3604], ["Zn", "2b", 0, 0.5, 0.5], ["In", "4j", 0.5, 0, 0.3185]]}}, "values": {"formation_energy_eV_per_atom": -0.071, "energy_above_hull_meV_per_atom": 32, "cohesive_energy_eV_per_atom": 1.88, "band_gap_eV": 0.0, "states_at_fermi_level_per_eV_per_atom": 0.31, "unenhanced_sommerfeld_coefficient_mJ_per_K2_per_mol_of_atoms": 0.74, "density_g_per_cm3": 3.38, "volume_Å3_per_atom": 21.87, "magnetic_order": "none", "dimensions_of_bonding": 3, "is_polar": false, "nearest_neighbours_Å": {"Mg–Zn": 2.67, "Mg–In": 3.0, "Mg–Mg": 3.07}, "neighbours": {"Mg1": "2 Zn at 2.96 Å, 8 Mg at 3.12 to 3.37 Å and 2 In at 3.12 Å", "Mg2": "8 Mg (4 at 3.07, 2 at 3.08 and 2 at 3.12 Å) and 4 In (2 at 3.21 and 2 at 3.31 Å)", "Mg3": "1 Zn at 2.67 Å, 3 In (2 at 3.00 and 1 at 3.17 Å) and 6 Mg at 3.07 to 3.21 Å", "Zn": "8 Mg (4 at 2.67 and 4 at 2.96 Å) [cube]", "In": "12 Mg at 3.00 to 3.31 Å [anticuboctahedron]"}, "lowest_mixture_of_other_formulas": [{"formula": "Mg3In", "space_group": "Pm-3m", "share_of_atoms": 0.727, "formation_energy_eV_per_atom": -0.111, "structure_is_from": "the Materials Project"}, {"formula": "MgZn2", "space_group": "P6_3/mmc", "share_of_atoms": 0.136, "formation_energy_eV_per_atom": -0.165, "structure_is_from": "the Materials Project"}, {"formula": "Mg", "share_of_atoms": 0.136}], "energy_above_that_mixture_meV_per_atom": 32}, "notes_on_the_results": {"notes": ["No moments survive from a start with parallel spins."]}, "run_times": {"relaxation_and_ground_state": ["The learned potential PET-MAD, first guess at the structure, which DFT may not use (11 atoms): 12 s on 4 vCPUs (Intel Xeon).", "r²SCAN single point, 3 runs (11 atoms): from 9 s (144 k-points, light settings) to 20 s (48 k-points, spin-polarised) on 4 vCPUs (AMD EPYC), summing to 46 s.", "r²SCAN single point (11 atoms, 432 k-points): 10 s on 16 vCPUs (AMD EPYC).", "r²SCAN relaxation, 2 runs (11 atoms, 5 steps): 9 s (160 k-points) and 18 s (432 k-points) on 16 vCPUs (AMD EPYC).", "r²SCAN single point with band energies (11 atoms, 200 k-points, bands at 171 k-points): 12 s on 16 vCPUs (AMD EPYC).", "Together these used 17 vCPU-minutes."]}}